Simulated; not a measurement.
{"series": "Co adatoms on Ru(0001), under strain", "what_changes": "the biaxial strain", "about": "These values are gathered from the members' own records, and the series may have further members that aren't given here. A pair of members is compared in the methods that have both. The methods disagree on it if two put it in opposite orders, each by more than any stated margin, and it's otherwise too close to tell if one is within that margin. Signs are counted likewise. A percentage is null where the mean size is within the margin. Agreement between methods doesn't show that they're right.", "quantities": [{"quantity": "barrier for hopping, in the easiest direction, in eV", "methods_and_checks": [{"for": ["3% of biaxial compression", "1.5% of biaxial compression", "1.5% of biaxial tension", "3% of biaxial tension"], "about": "Plane-wave PAW in the DFT code. Sites and paths were searched on a learned potential that was corrected to each member's first method, and were converged in every semilocal one, while any hybrid's values are single points. A barrier for hopping is the highest saddle on the lowest route that was found from the adatom's lowest site to a copy of it, less that site's energy. On flat faces, mostly of metals, r²SCAN+rVV10's barriers have a median error of 26% against 87 measurements, which misses our mark of 20%. No strained, capped, alloyed or partly covered metal was among them."}, {"for": ["no strain"], "about": "Plane-wave PAW in the DFT code. Sites and paths were searched on a learned potential that was corrected to each member's first method, and were converged in every semilocal one, while any hybrid's values are single points. A barrier for hopping is the highest saddle on the lowest route that was found from the adatom's lowest site to a copy of it, less that site's energy. On flat faces, mostly of metals, r²SCAN+rVV10's barriers have a median error of 26% against 87 measurements, which misses our mark of 20%."}], "members": [{"member": "3% of biaxial compression", "r²SCAN+rVV10": 0.149, "PBEsol": 0.258, "RPBE": 0.202}, {"member": "1.5% of biaxial compression", "r²SCAN+rVV10": 0.165, "PBEsol": 0.288, "RPBE": 0.225}, {"member": "no strain", "r²SCAN+rVV10": 0.19, "PBEsol": 0.319, "RPBE": 0.25}, {"member": "1.5% of biaxial tension", "r²SCAN+rVV10": 0.235, "PBEsol": 0.352, "RPBE": 0.275}, {"member": "3% of biaxial tension", "note": "Its own record lists a doubt.", "r²SCAN+rVV10": 0.258, "PBEsol": 0.381, "RPBE": 0.295}], "agreement": {"margin": 0.02, "all methods": {"on_each_member's_sign": {"agree": 5, "disagree": 0}, "on_each_pair's_order": {"agree": 8, "disagree": 0, "too_close_to_tell": 2}}, "PBEsol against r²SCAN+rVV10": {"on_each_member's_sign": {"agree": 5, "disagree": 0}, "on_each_pair's_order": {"agree": 9, "disagree": 0, "too_close_to_tell": 1}, "mean_difference": 0.12, "mean_absolute_difference_as_percent_of_the_mean_size": 60.3, "mean_absolute_difference_in_changes_between_members_as_percent_of_their_mean_size": 16.0}, "RPBE against r²SCAN+rVV10": {"on_each_member's_sign": {"agree": 5, "disagree": 0}, "on_each_pair's_order": {"agree": 8, "disagree": 0, "too_close_to_tell": 2}, "mean_difference": 0.05, "mean_absolute_difference_as_percent_of_the_mean_size": 25.1, "mean_absolute_difference_in_changes_between_members_as_percent_of_their_mean_size": 22.9}}}, {"quantity": "adsorption energy, in eV", "methods_and_checks": ["Plane-wave PAW in the DFT code. Sites and paths were searched on a learned potential that was corrected to each member's first method, and were converged in every semilocal one, while any hybrid's values are single points. An adsorption energy is from the clean slab and the free atom, and is negative where the atom binds. Against 26 measured adsorption energies of metal atoms, nearly all on metals, r²SCAN+rVV10's median error is 26% (0.53 eV; always guessing the measured median gives 15%), and it binds too strongly in 21. That misses our mark of 10%."], "members": [{"member": "3% of biaxial compression", "r²SCAN+rVV10": -3.92, "PBEsol": -4.635, "RPBE": -3.418}, {"member": "1.5% of biaxial compression", "r²SCAN+rVV10": -3.973, "PBEsol": -4.718, "RPBE": -3.481}, {"member": "no strain", "r²SCAN+rVV10": -4.026, "PBEsol": -4.791, "RPBE": -3.54}, {"member": "1.5% of biaxial tension", "r²SCAN+rVV10": -4.111, "PBEsol": -4.881, "RPBE": -3.614}, {"member": "3% of biaxial tension", "note": "Its own record lists a doubt.", "r²SCAN+rVV10": -4.197, "PBEsol": -4.975, "RPBE": -3.684}], "agreement": {"margin": 0.02, "all methods": {"on_each_member's_sign": {"agree": 5, "disagree": 0}, "on_each_pair's_order": {"agree": 10, "disagree": 0}}, "PBEsol against r²SCAN+rVV10": {"on_each_member's_sign": {"agree": 5, "disagree": 0}, "on_each_pair's_order": {"agree": 10, "disagree": 0}, "mean_difference": -0.755, "mean_absolute_difference_as_percent_of_the_mean_size": 18.7, "mean_absolute_difference_in_changes_between_members_as_percent_of_their_mean_size": 21.8}, "RPBE against r²SCAN+rVV10": {"on_each_member's_sign": {"agree": 5, "disagree": 0}, "on_each_pair's_order": {"agree": 10, "disagree": 0}, "mean_difference": 0.498, "mean_absolute_difference_as_percent_of_the_mean_size": 12.3, "mean_absolute_difference_in_changes_between_members_as_percent_of_their_mean_size": 9.2}}}]}